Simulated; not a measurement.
{"formula": "CaAtF", "space_group": "P4/nmm", "property": "relaxed structure and formation energy", "method": {"name": "r²SCAN+rVV10", "program": "our DFT code", "known_error": "On layered crystals in our tests, it missed measured formation enthalpies by 0.08 eV per atom and volumes by 1.9% on average; but in 131 F-rich crystals, r²SCAN+rVV10, mostly without a U, made every volume smaller than the measured one, by 6% on average."}, "notes": ["A learned potential took the relaxation's first steps, and DFT finished it. No distortion of lower symmetry was looked for, except any that an order of spins or orbitals brings, so the crystal may be unstable against one.", "The values with spin–orbit coupling rest on a further run, with no atom moved. All the others leave it out. In our tests on six compounds, our DFT code and VASP differed by 0.01 eV per atom on average in the coupling's effect on the formation energy.", "The hull is built from a list of measured and predicted phases of these elements, in the same method. Most of those were relaxed by a learned potential and then loosely by DFT, which in a few left the potential's cell as it was.", "Our list of phases has no other structure of this formula, so none was compared.", "Nearly all the compounds of At from which the hull is built are copies of like elements' compounds, so a missing competing phase is likelier than usual.", "Spin–orbit coupling, left out unless a result names it, is strong in At. In our r²SCAN tests it raised four astatides' formation energies by 0.2 eV per At atom, lowered KAtF₄'s by as much, and narrowed the astatides' gaps by up to 0.9 eV.", "Astatine has no stable isotope, so this crystal is radioactive.", "The gap in r²SCAN+rVV10 is typically 20 to 30% too narrow, by our tests.", "With spin–orbit coupling a gap in r²SCAN+rVV10 is usually too narrow, so it needn't be nearer the real one than the gap without."], "structure": {"origin_choice": 2, "cell": {"a": 4.047, "c": 9.273}, "sites": [["Ca", "2c", 0.25, 0.25, 0.1316], ["At", "2c", 0.25, 0.25, 0.6787], ["F", "2a", 0.75, 0.25, 0]], "relaxed_in": "r²SCAN+rVV10", "before_relaxation": {"source": "a guess, made by putting other elements into another crystal's structure, with its cell estimated from like compounds, by learned potentials and a fit to DFT's volumes", "space_group": "P4/nmm", "origin_choice": 2, "cell": {"a": 4.082, "c": 9.824}, "sites": [["Ca", "2c", 0.25, 0.25, 0.1247], ["At", "2c", 0.25, 0.25, 0.6856], ["F", "2a", 0.75, 0.25, 0]]}}, "values": {"formation_energy_eV_per_atom": -2.939, "energy_above_hull_meV_per_atom": 0, "band_gap_eV": 3.71, "gap_is_direct": false, "least_direct_gap_eV": 3.86, "density_g_per_cm3": 5.89, "volume_Å3_per_atom": 25.31, "magnetic_order": "none", "formation_energy_with_spin_orbit_eV_per_atom": -2.863, "band_gap_with_spin_orbit_eV": 3.0, "least_direct_gap_with_spin_orbit_eV": 3.0, "dimensions_of_bonding": 2, "is_polar": false, "nearest_neighbours_Å": {"Ca–F": 2.36, "Ca–At": 3.36}, "neighbours": {"Ca": "4 F at 2.36 Å and 4 At at 3.36 Å [CaF₄At₄ square antiprism]", "At": "4 Ca at 3.36 Å", "F": "4 Ca at 2.36 Å"}, "shortest_distances_of_other_pairs_Å": {"Ca–Ca": 3.76}, "lowest_mixture_of_other_formulas": [{"formula": "CaAt2", "space_group": "P-3m1", "share_of_atoms": 0.5, "formation_energy_eV_per_atom": -1.583, "structure_is_by_analogy": true}, {"formula": "CaF2", "space_group": "Fm-3m", "share_of_atoms": 0.5, "formation_energy_eV_per_atom": -4.289, "structure_is_from": "the Materials Project"}], "energy_above_that_mixture_meV_per_atom": -3}, "notes_on_the_results": {"notes": ["Through its 4 F, Ca shares edges with 4 Ca, and corners with 4 Ca (Ca–F–Ca 118°). That count leaves out At.", "The strongest bonds, judged by their lengths, form layers, and the shortest contact between those is At–At at 4.38 Å.", "The formation energy is relative to fcc Ca, solid At₂ (a calculated form, as the solid has never been made) and F₂ molecules.", "The relaxed crystal is itself among the listed phases, one built by analogy with a form of SrIF.", "No moments survive from a start with parallel spins.", "The band gap is indirect, from a point near k = (0.4, 0, 0) to Γ. The least direct gap lies at Γ. Here k is in the reciprocal axes of the conventional cell."]}, "run_times": {"relaxation_and_ground_state": ["The learned potential PET-MAD, first guess at the structure, which DFT may not use (6 atoms): 5 s on 4 vCPUs (AMD EPYC).", "Our DFT code, r²SCAN+rVV10 single point, 2 runs (6 atoms): 9 s (75 k-points) and 35 s (64 k-points, spin-polarised) on 4 vCPUs (Intel Xeon).", "Our DFT code, r²SCAN+rVV10 relaxation, 2 runs (6 atoms): 34 s (256 k-points, 2 steps) and 3.4 min (64 k-points, 22 steps) on 4 vCPUs (Intel Xeon).", "Our DFT code, r²SCAN+rVV10 single point with band energies, 2 runs (6 atoms, 64 k-points): 13 s (bands at 10 k-points) and 18 s (bands at 63 k-points) on 4 vCPUs (Intel Xeon).", "Our DFT code, r²SCAN+rVV10+SOC single point with band energies (6 atoms, 75 k-points, bands at 11 k-points): 57 s on 4 vCPUs (Intel Xeon).", "Our DFT code, r²SCAN+rVV10+SOC single point with band energies (6 atoms, 75 k-points, with a search for the band edges over many further k-points): 88 s on 16 vCPUs (Intel Xeon).", "Together these used 48 vCPU-minutes."]}}